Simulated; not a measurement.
{"formula": "RuGa", "space_group": "Pm-3m", "property": "relaxed structure and ground state", "method": {"name": "vdW-DF-cx", "program": "VASP 6.6.1", "in_general": "The crystal is relaxed with density functional theory in VASP, a plane-wave PAW code, using vdW-DF-cx, a nonlocal van der Waals functional, with spin. DFT starts from a learned potential's guess (PET-MAD or PET-OMat) where that lies near the starting structure, and from the starting structure too where the guess goes far. A few collinear magnetic orders are tried wherever a moment survives, and the relaxation keeps the starting symmetry unless such an order lowers it. All this is at 0 K, for perfectly ordered crystals, without zero-point energy, spin–orbit coupling or a Hubbard U. VASP gives the energies, forces and stresses, and our own optimiser moves the atoms and the cell, with the stress corrected for the finite cutoff."}, "values": {"volume_Å3_per_atom": 13.46, "density_g_per_cm3": 10.53, "formation_energy_eV_per_atom": -0.281, "band_gap_eV": 0.0, "magnetic_order": "none"}, "structure": {"cell": {"a": 2.997}, "sites": [["Ru", "1a", 0, 0, 0], ["Ga", "1b", 0.5, 0.5, 0.5]], "relaxed_in": "vdW-DF-cx", "starting_structure": "a measured one from the Crystallography Open Database", "before_relaxation": {"space_group": "Pm-3m", "cell": {"a": 3.01}, "sites": [["Ru", "1a", 0, 0, 0], ["Ga", "1b", 0.5, 0.5, 0.5]]}}, "measured": ["Measured at an unlisted temperature: a = 3.010 Å (Monatshefte für Chemie 94, 838, 1963; COD 1523920). The relaxed volume is 1.3% smaller."], "notes_on_the_results": {"notes": ["Relaxed RuGa: space group Pm-3m, 2 atoms in the primitive cell, 13.46 Å³ per atom, 10.53 g/cm³", "Neighbours: Ru has 8 Ga at 2.60 Å and 6 Ru at 3.00 Å. Ga has 8 Ru at 2.60 Å and 6 Ga at 3.00 Å.", "Formation energy: −0.281 eV per atom, from hcp Ru (space group P6_3/mmc) and α-Ga (space group Cmce).", "Magnetism: no moments. No lower state came from starting with parallel or opposed spins.", "Band gap (vdW-DF-cx): none, so it is a metal. The density of states at the Fermi level, averaged over about 0.1 eV, is 0.92 per eV per atom."]}, "run_times": {"this_calculation": ["VASP, vdW-DF-cx single point, 7 runs (light settings): from 10 s (2 atoms, 1,458 k-points) to 60 s (4 atoms, 1,024 k-points, spin-polarised) on 16 vCPUs, summing to 3.5 min.", "The learned potential PET-OMat, finite-difference Hessian to precondition DFT's relaxation, 2 runs (2 atoms): 9 to 11 s each on 4 vCPUs (AMD EPYC).", "VASP, vdW-DF-cx relaxation, 2 runs (2 atoms, 3 steps): 46 s (13×13×13 k-mesh) and 63 s (4,000 k-points) on 16 vCPUs (AMD EPYC).", "VASP, vdW-DF-cx single point with band energies (2 atoms, 1,458 k-points, bands at 146 k-points): 27 s on 16 vCPUs (AMD EPYC).", "Together these used 93 vCPU-minutes."]}}